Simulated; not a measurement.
{"formula": "Ca2In2Bi3", "space_group": "C2/m", "property": "Bader charges", "method": {"name": "r²SCAN+rVV10, with Bader's analysis of the density", "program": "our DFT code", "known_error": "In our tests on over 100 crystals, our DFT code's and VASP's mean charges of an element differed by 0.01 e in the median, and by about 0.3 e at most, in perchlorates, where our DFT code's match a calculation with all the electrons."}, "notes": ["Sites are numbered by element in the order of the structure's list, and are given only where an element's atoms differ by 0.05 e or more.", "A Bader charge is not an oxidation state: in a salt it's usually smaller, and in an alloy it also counts how the atoms share the space.", "Our own script averages the atoms' charges, and gives any maximum of the density on a bond between two like atoms of a non-metal or metalloid to those atoms.", "Electrons between the atoms, as in an electride, count as an atom's unless the density has a maximum there.", "The values leave out spin–orbit coupling."], "values": {"mean_charges_e": {"Ca": 1.4, "In": 0.29, "Bi": -1.13}, "charges_of_unlike_sites_e": {"Bi1": -1.85, "Bi2": -0.76}, "mean_basin_volumes_Å3": {"Ca": 16.3, "In": 28.9, "Bi": 46.6}}, "structure": {"cell": {"a": 8.77, "b": 4.827, "c": 11.27, "beta": 105.34}, "sites": [["Ca", "4i", 0.3764, 0, 0.136], ["In", "4i", 0.126, 0, 0.4044], ["Bi", "2a", 0, 0, 0], ["Bi", "4i", 0.2305, 0, 0.6864]], "relaxed_in": "r²SCAN+rVV10", "starting_structure": "a calculated one from the Alexandria database"}, "ground_state": {"method": "r²SCAN+rVV10", "program": "our DFT code", "energy_above_hull_meV_per_atom": 84, "magnetic_order": "none"}, "notes_on_the_results": {"notes": ["The remaining notes are on the crystal's structure and ground state.", "Spin–orbit coupling takes the ground state's density of states at the Fermi level from 0.22 to 0.30 per eV per atom."]}, "run_times": {"this_property": ["Our DFT code, r²SCAN+rVV10 single point with Bader charges (7 atoms, 400 k-points): 13 s on 16 vCPUs (AMD EPYC)."]}}